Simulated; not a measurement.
{"formula": "Os3AlSi2", "space_group": "P4/mmm", "property": "plasma frequency and Fermi velocity", "method": {"name": "r²SCAN", "program": "The DFT code and BoltzTraP2 26.3.1", "known_error": "In our tests on 28 metals, its plasma frequencies missed the measured ones by 13% in the median and were mostly too high, most of all in the magnets Fe and FeSn, at 1.7 and 2.6 times the measured."}, "notes": ["BoltzTraP2 interpolated the bands from 1598 irreducible k-points. The sums over the Fermi surface are at 300 K, without spin–orbit coupling. The plasma frequency is Drude's, unscreened. All electrons are taken to have one mean free path λ, which isn't calculated. Correlations that make electrons heavier are left out."], "structure": {"cell": {"a": 2.947, "c": 8.9}, "sites": [["Os", "1a", 0, 0, 0], ["Os", "2g", 0, 0, 0.3237], ["Al", "1d", 0.5, 0.5, 0.5], ["Si", "2h", 0.5, 0.5, 0.1696]], "relaxed_in": "r²SCAN", "starting_structure": "a calculated one from the Alexandria database"}, "values": {"plasma_frequency_eV": 6.45, "rms_fermi_velocity_1e5_m_per_s": 7.55, "resistivity_times_mean_free_path_1e-16_ohm_m2": 10.3, "lowest_plasma_frequency_eV": 6.11, "highest_plasma_frequency_eV": 6.61, "resistivity_times_mean_free_path_along_best_axis_1e-16_ohm_m2": 9.84, "resistivity_times_mean_free_path_along_worst_axis_1e-16_ohm_m2": 11.3}, "ground_state": {"method": "r²SCAN", "program": "dft", "energy_above_hull_meV_per_atom": 0, "magnetic_order": "none"}, "notes_on_the_results": {"notes": ["The plasma frequency is 6.61 eV in the ab plane and 6.11 along c, with a root mean square of 6.45. On their own k-mesh, these sums have 0.36 states per eV and atom at the Fermi level.", "The resistivity times λ is 9.84 × 10⁻¹⁶ Ω m² in the ab plane and 11.3 along c, with a harmonic mean of 10.3."]}, "run_times": {"this_property": ["r²SCAN single point with band energies, 5 runs (6 atoms, 588 k-points): from 9 s (bands at 105 k-points) to 18 s (bands at 320 k-points) on 4 vCPUs (Intel Xeon), summing to 65 s.", "r²SCAN single point with band energies, 2 runs (6 atoms, 588 k-points): 7 s (bands at 612 k-points) and 11 s (bands at 1,598 k-points) on 16 vCPUs (Intel Xeon).", "BoltzTraP2, band interpolation and Boltzmann transport, 4 runs (6 atoms): from 19 s (6 bands, 243 irreducible k-points) to 32 s (7 bands, 1,598 irreducible k-points) on 4 vCPUs (Intel Xeon), summing to 1.7 min.", "Together these used 16 vCPU-minutes."]}}